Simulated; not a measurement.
{"series": "Ions by the loss of hfac from Rh(hfac)(C2H4)ₙ, in the gas", "what_changes": "the number of C2H4 ligands, n", "about": "These values are gathered from the members' own records, and the series may have further members that aren't given here. A pair of members is compared in the methods that have both. The methods disagree on it if two put it in opposite orders, each by more than any stated margin, and it's otherwise too close to tell if one is within that margin. Signs are counted likewise. A percentage is null where the mean size is within the margin. Agreement between methods doesn't show that they're right.", "quantities": [{"quantity": "the threshold at 0 K of dissociative attachment, with the electron on what is lost, in eV", "methods_and_checks": ["A threshold is the least energy that an electron has to bring for the parts at rest, with no barrier or resonance calculated, and a negative one means that the step gives out energy. Single points in PySCF, in a triple-zeta basis with diffuse functions (quadruple zeta for CCSD(T)), on ωB97X-D3(BJ) structures, with a shared spin–orbit shift and, unless the value is vertical, zero-point energy. A member may never have been made. Each ion has the lowest form that any start reached. Other isomers weren't searched for, and may lie lower. Thresholds of attachment aren't checked against measurements."], "members": [{"member": "e⁻ + Rh(hfac) → Rh + hfac⁻", "note": "The singlet of Rh(hfac) lies too close to its triplet to be sure of its spin. The doublet of Rh lies too close to its quartet to be sure of its spin. Its own record has more doubts.", "ωB97M-V": -0.15, "PBE0-D3(BJ)": -0.34, "r²SCAN-D4": -0.25, "B2GP-PLYP-D3(BJ)": -0.29}, {"member": "e⁻ + Rh(hfac)(C2H4) → Rh(C2H4) + hfac⁻", "ωB97M-V": -0.31, "PBE0-D3(BJ)": -0.28, "r²SCAN-D4": -0.05, "B2GP-PLYP-D3(BJ)": -0.25}, {"member": "e⁻ + Rh(hfac)(C2H4)2 → Rh(C2H4)2 + hfac⁻", "ωB97M-V": 0.0, "PBE0-D3(BJ)": 0.02, "r²SCAN-D4": 0.25, "B2GP-PLYP-D3(BJ)": 0.21}], "agreement": {"margin": 0.05, "all methods": {"on_each_member's_sign": {"agree": 1, "disagree": 0, "too_close_to_tell": 2}, "on_each_pair's_order": {"agree": 2, "disagree": 1}}, "PBE0-D3(BJ) against ωB97M-V": {"on_each_member's_sign": {"agree": 2, "disagree": 0, "too_close_to_tell": 1}, "on_each_pair's_order": {"agree": 2, "disagree": 1}, "mean_difference": -0.0467, "mean_absolute_difference_as_percent_of_the_mean_size": 52.2, "mean_absolute_difference_in_changes_between_members_as_percent_of_their_mean_size": 71.0}, "r²SCAN-D4 against ωB97M-V": {"on_each_member's_sign": {"agree": 1, "disagree": 0, "too_close_to_tell": 2}, "on_each_pair's_order": {"agree": 2, "disagree": 1}, "mean_difference": 0.137, "mean_absolute_difference_as_percent_of_the_mean_size": 132.6, "mean_absolute_difference_in_changes_between_members_as_percent_of_their_mean_size": 116.1}, "B2GP-PLYP-D3(BJ) against ωB97M-V": {"on_each_member's_sign": {"agree": 2, "disagree": 0, "too_close_to_tell": 1}, "on_each_pair's_order": {"agree": 2, "disagree": 0, "too_close_to_tell": 1}, "mean_difference": 0.0433, "mean_absolute_difference_as_percent_of_the_mean_size": 89.1, "mean_absolute_difference_in_changes_between_members_as_percent_of_their_mean_size": 112.9}}}, {"quantity": "the threshold at 0 K of dissociative ionisation, in eV", "methods_and_checks": ["A threshold is the least energy that an electron has to bring for the parts at rest, with no barrier or resonance calculated, and a negative one means that the step gives out energy. Single points in PySCF, in a triple-zeta basis with diffuse functions (quadruple zeta for CCSD(T)), on ωB97X-D3(BJ) structures, with a shared spin–orbit shift and, unless the value is vertical, zero-point energy. A member may never have been made. Each ion has the lowest form that any start reached. Other isomers weren't searched for, and may lie lower. The check that follows covers only the members that are marked as within it. On 16 measured thresholds of dissociative ionisation (of halomethanes, three hydrides and three carbonyls), ωB97M-V is off by a mean of 0.25 eV (2.1%), which passes the limit of 3% that was set beforehand, as do its trends."], "members": [{"member": "e⁻ + Rh(hfac) → Rh⁺ + hfac + 2 e⁻", "note": "The singlet of Rh(hfac) lies too close to its triplet to be sure of its spin. One determinant may give only part of the spin–orbit lowering of the free Rh⁺, so thresholds that produce it may be too high.", "ωB97M-V": 10.97, "PBE0-D3(BJ)": 11.17, "r²SCAN-D4": 11.48, "B2GP-PLYP-D3(BJ)": 11.28}, {"member": "e⁻ + Rh(hfac)(C2H4) → Rh(C2H4)⁺ + hfac + 2 e⁻", "ωB97M-V": 10.72, "PBE0-D3(BJ)": 10.8, "r²SCAN-D4": 11.13, "B2GP-PLYP-D3(BJ)": 11.12}, {"member": "e⁻ + Rh(hfac)(C2H4)2 → Rh(C2H4)2⁺ + hfac + 2 e⁻", "note": "The methods disagree on the spin of Rh(C2H4)2⁺: the triplet is lower in ωB97M-V, by up to 0.07 eV. The relaxed Rh(C2H4)2⁺ is taken as the singlet in every method.", "ωB97M-V": 10.96, "PBE0-D3(BJ)": 10.89, "r²SCAN-D4": 11.07, "B2GP-PLYP-D3(BJ)": 11.24}], "agreement": {"margin": 0.05, "all methods": {"on_each_member's_sign": {"agree": 3, "disagree": 0}, "on_each_pair's_order": {"agree": 1, "disagree": 1, "too_close_to_tell": 1}}, "PBE0-D3(BJ) against ωB97M-V": {"on_each_member's_sign": {"agree": 3, "disagree": 0}, "on_each_pair's_order": {"agree": 2, "disagree": 0, "too_close_to_tell": 1}, "mean_difference": 0.07, "mean_absolute_difference_as_percent_of_the_mean_size": 1.1, "mean_absolute_difference_in_changes_between_members_as_percent_of_their_mean_size": 108.0}, "r²SCAN-D4 against ωB97M-V": {"on_each_member's_sign": {"agree": 3, "disagree": 0}, "on_each_pair's_order": {"agree": 1, "disagree": 1, "too_close_to_tell": 1}, "mean_difference": 0.343, "mean_absolute_difference_as_percent_of_the_mean_size": 3.2, "mean_absolute_difference_in_changes_between_members_as_percent_of_their_mean_size": 160.0}, "B2GP-PLYP-D3(BJ) against ωB97M-V": {"on_each_member's_sign": {"agree": 3, "disagree": 0}, "on_each_pair's_order": {"agree": 2, "disagree": 0, "too_close_to_tell": 1}, "mean_difference": 0.33, "mean_absolute_difference_as_percent_of_the_mean_size": 3.0, "mean_absolute_difference_in_changes_between_members_as_percent_of_their_mean_size": 48.0}}}, {"quantity": "the threshold at 0 K of dissociative attachment, with the electron on what remains, in eV", "methods_and_checks": ["A threshold is the least energy that an electron has to bring for the parts at rest, with no barrier or resonance calculated, and a negative one means that the step gives out energy. Single points in PySCF, in a triple-zeta basis with diffuse functions (quadruple zeta for CCSD(T)), on ωB97X-D3(BJ) structures, with a shared spin–orbit shift and, unless the value is vertical, zero-point energy. A member may never have been made. Each ion has the lowest form that any start reached. Other isomers weren't searched for, and may lie lower. Thresholds of attachment aren't checked against measurements."], "members": [{"member": "e⁻ + Rh(hfac) → Rh⁻ + hfac", "note": "The singlet of Rh(hfac) lies too close to its triplet to be sure of its spin. One determinant may give only part of the spin–orbit lowering of the free Rh⁻, so thresholds that produce it may be too high.", "ωB97M-V": 2.85, "PBE0-D3(BJ)": 2.74, "r²SCAN-D4": 2.76, "B2GP-PLYP-D3(BJ)": 2.91}, {"member": "e⁻ + Rh(hfac)(C2H4) → Rh(C2H4)⁻ + hfac", "note": "In ωB97M-V, Rh(C2H4)⁻ is a mixture of spins (⟨S²⟩ is 0.53, against 0.00 for a pure singlet), and no energy is corrected for that.", "ωB97M-V": 3.4, "PBE0-D3(BJ)": 3.25, "r²SCAN-D4": 3.3, "B2GP-PLYP-D3(BJ)": 3.64}, {"member": "e⁻ + Rh(hfac)(C2H4)2 → Rh(C2H4)2⁻ + hfac", "ωB97M-V": 3.1, "PBE0-D3(BJ)": 3.02, "r²SCAN-D4": 3.11, "B2GP-PLYP-D3(BJ)": 3.08}], "agreement": {"margin": 0.05, "all methods": {"on_each_member's_sign": {"agree": 3, "disagree": 0}, "on_each_pair's_order": {"agree": 3, "disagree": 0}}, "PBE0-D3(BJ) against ωB97M-V": {"on_each_member's_sign": {"agree": 3, "disagree": 0}, "on_each_pair's_order": {"agree": 3, "disagree": 0}, "mean_difference": -0.113, "mean_absolute_difference_as_percent_of_the_mean_size": 3.6, "mean_absolute_difference_in_changes_between_members_as_percent_of_their_mean_size": 12.7}, "r²SCAN-D4 against ωB97M-V": {"on_each_member's_sign": {"agree": 3, "disagree": 0}, "on_each_pair's_order": {"agree": 3, "disagree": 0}, "mean_difference": -0.06, "mean_absolute_difference_as_percent_of_the_mean_size": 2.1, "mean_absolute_difference_in_changes_between_members_as_percent_of_their_mean_size": 20.0}, "B2GP-PLYP-D3(BJ) against ωB97M-V": {"on_each_member's_sign": {"agree": 3, "disagree": 0}, "on_each_pair's_order": {"agree": 3, "disagree": 0}, "mean_difference": 0.0933, "mean_absolute_difference_as_percent_of_the_mean_size": 3.4, "mean_absolute_difference_in_changes_between_members_as_percent_of_their_mean_size": 47.3}}}]}